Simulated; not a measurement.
{"formula": "CaSc", "space_group": "P4/nmm", "property": "plasma frequency and Fermi velocity", "method": {"name": "r²SCAN", "program": "The DFT code and BoltzTraP2 26.3.1", "known_error": "In our tests on 28 metals, its plasma frequencies missed the measured ones by 13% in the median and were mostly too high, most of all in the magnets Fe and FeSn, at 1.7 and 2.6 times the measured."}, "notes": ["BoltzTraP2 interpolated the bands from 385 irreducible k-points. The sums over the Fermi surface are at 300 K, without spin–orbit coupling. The plasma frequency is Drude's, unscreened. All electrons are taken to have one mean free path λ, which isn't calculated. Correlations that make electrons heavier are left out.", "These are the figures of the magnetic order that is given, and can change much with that order.", "The remaining notes are on the crystal's structure and ground state.", "r²SCAN can give a metal moments that are too large, or that the real one lacks, and can choose the wrong order."], "structure": {"origin_choice": 2, "cell": {"a": 3.701, "c": 9.6}, "sites": [["Ca", "2c", 0.25, 0.25, 0.1568], ["Sc", "2c", 0.25, 0.25, 0.5896]], "relaxed_in": "r²SCAN", "starting_structure": "a calculated one from the Alexandria database"}, "values": {"plasma_frequency_eV": 2.55, "rms_fermi_velocity_1e5_m_per_s": 3.04, "resistivity_times_mean_free_path_1e-16_ohm_m2": 24.3, "lowest_plasma_frequency_eV": 1.44, "highest_plasma_frequency_eV": 2.96, "resistivity_times_mean_free_path_along_best_axis_1e-16_ohm_m2": 18.3, "resistivity_times_mean_free_path_along_worst_axis_1e-16_ohm_m2": 72.0, "spin_polarisation_of_current_percent": -46}, "ground_state": {"method": "r²SCAN", "program": "dft", "energy_above_hull_meV_per_atom": 132, "magnetic_order": "ferromagnetic"}, "notes_on_the_results": {"notes": ["The plasma frequency is 2.96 eV in the ab plane and 1.44 along c, with a root mean square of 2.55.", "The resistivity times λ is 18.3 × 10⁻¹⁶ Ω m² in the ab plane and 72.0 along c, with a harmonic mean of 24.3.", "The mean plasma frequency is 1.32 eV for the majority spin and 2.18 eV for the minority spin, which add in squares. In these sums the two spins have 0.20 and 0.69 states per eV and atom, with root-mean-square velocities of 3.31 and 2.96 × 10⁵ m/s. With one relaxation time, the current's spin polarisation is 46%, in favour of the minority spin."]}, "run_times": {"this_property": ["r²SCAN single point with band energies, 5 runs (4 atoms, 1,600 k-points, spin-polarised): from 15 s (bands at 320 k-points) to 30 s (bands at 385 k-points) on 16 vCPUs, summing to 1.7 min.", "BoltzTraP2, band interpolation and Boltzmann transport, 3 runs (4 atoms, 12 bands): from 5 s (72 irreducible k-points) to 5 s (385 irreducible k-points) on 4 vCPUs (AMD EPYC), summing to 15 s.", "Together these used 29 vCPU-minutes."]}}